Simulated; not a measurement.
{"formula": "AgCuHgGeS4", "space_group": "I-4", "property": "lattice thermal conductivity", "of": {"temperature_K": 300}, "method": {"name": "the phonons' Boltzmann equation with three-phonon, four-phonon and isotope scattering, and wave-like tunnelling between branches, on forces from r²SCAN", "program": "The DFT code, phono3py 4.13 and FourPhonon 1.3, with our own scripts for the force constants", "known_error": "In our test of r²SCAN near 300 K on 7 crystals with such strongly damped phonons, it was typically a factor of 1.4 from the measured value, and mostly too low."}, "notes": ["Ag and Cu are ordered here on sites with like surroundings, over which a real sample may mix them at random. The conductivity is the ordered model's. Scattering by disorder is left out, so the disordered alloy's may be several times lower, above all where it mixes unlike masses.", "The conductivity is a mean over directions, for the perfect lattice as it is at 0 K, whether or not that survives to this temperature.", "The force constants were fitted to the forces in 178 randomly displaced supercells, without the long-range forces of Born charges, for which the crystal's gap in r²SCAN is too narrow.", "The strongest bonds set the cubic forces' share, which says little of a loosely held atom.", "The carriers' medians are weighted by the heat that each mode carries, and that of the free path needn't be the product of the other two. These medians follow whichever modes still carry the heat, so more scattering can raise them.", "Branches are counted from the lowest at each wavevector.", "The phonons' mesh has 1,210 wavevectors, and a listed mode's share of the heat is that of all its equivalent wavevectors together. The modes nearest Γ also stand for the longer waves that the mesh misses, so their shares, and those of the lowest frequencies, depend on the mesh. The four-phonon rates are sampled at random, so the lifetime and share of a mode that is scattered mostly that way can be far off.", "Tunnelling between branches is in the conductivity, and is left out of the shares of the heat and of the medians.", "The grains' walls are taken to scatter every phonon. The values by axis within one grain have the bulk crystal's tunnelling.", "Wavevectors q are in the reciprocal axes of the conventional cell.", "The values leave out spin–orbit coupling.", "The remaining notes are on the crystal's structure and ground state.", "r²SCAN puts Cu's and Ag's filled d levels too high, so such a compound's gap is typically 0.6 to 1.1 eV too narrow, and can close."], "caution": "Some of these results are doubtful; see the notes after them.", "structure": {"cell": {"a": 5.632, "c": 10.804}, "sites": [["Ag", "2a", 0, 0, 0], ["Cu", "2b", 0, 0, 0.5], ["Hg", "2c", 0, 0.5, 0.25], ["Ge", "2d", 0, 0.5, 0.75], ["S", "8g", 0.2051, 0.2579, 0.6237]], "relaxed_in": "r²SCAN", "starting_structure": "a calculated one from the Open Quantum Materials Database"}, "values": {"conductivity_W_per_m_K": 0.82, "conductivity_by_axis_W_per_m_K": {"a": 0.89, "b": 0.89, "c": 0.68}, "isotopically_pure_conductivity_W_per_m_K": 0.83, "conductivity_in_100_nm_grains_W_per_m_K": 0.63, "conductivity_by_axis_within_one_100_nm_grain_W_per_m_K": {"a": 0.71, "b": 0.71, "c": 0.49}, "frequency_below_which_heat_is_carried_in_100_nm_grains_cm-1": {"50%": 30, "90%": 111}, "percent_of_heat_by_the_lowest_three_branches_in_100_nm_grains": 58, "lattice_thermal_diffusivity_mm2_per_s": 0.46, "isochoric_heat_capacity_MJ_per_m3_K": 1.78, "heat_carriers": {"median_free_path_nm": 21, "median_speed_km_per_s": 1.5, "median_lifetime_ps": 16, "percent_of_heat_capacity_that_carries_half_the_heat": 0.46}, "frequency_below_which_heat_is_carried_cm-1": {"50%": 23, "90%": 97}, "percent_of_heat_by_frequency_cm-1": {"0 to 25": 55, "25 to 50": 24, "50 to 75": 9, "75 to 100": 3, "100 to 125": 2, "125 to 150": 1, "150 to 175": 0, "175 to 200": 0, "200 to 225": 2, "over 225": 4}, "percent_of_heat_by_branch": {"1": 31, "2": 25, "3": 12, "4": 5, "5": 7, "6": 5, "7 to 24": 15}, "modes_that_carry_the_most_heat": [{"branch": 1, "at": "q = (1/11, 0, 1/5)", "equivalent_wavevectors": 8, "frequency_cm-1": 12, "speed_km_per_s": 1.4, "lifetime_ps": 77, "percent_of_heat": 5.6}, {"branch": 2, "at": "q = (1/11, 0, 0)", "equivalent_wavevectors": 4, "frequency_cm-1": 12, "speed_km_per_s": 2.2, "lifetime_ps": 49, "percent_of_heat": 4.8}, {"branch": 3, "at": "q = (1/11, 0, 0)", "equivalent_wavevectors": 4, "frequency_cm-1": 21, "speed_km_per_s": 3.8, "lifetime_ps": 17, "percent_of_heat": 4.6}, {"branch": 1, "at": "q = (1/11, 0, 0)", "equivalent_wavevectors": 4, "frequency_cm-1": 12, "speed_km_per_s": 2.0, "lifetime_ps": 56, "percent_of_heat": 4.4}, {"branch": 2, "at": "q = (1/11, 0, 1/5)", "equivalent_wavevectors": 8, "frequency_cm-1": 18, "speed_km_per_s": 2.0, "lifetime_ps": 25, "percent_of_heat": 3.5}, {"branch": 3, "at": "q = (0, 0, 1/5)", "equivalent_wavevectors": 2, "frequency_cm-1": 22, "speed_km_per_s": 3.1, "lifetime_ps": 29, "percent_of_heat": 3.2}, {"branch": 1, "at": "q = (1/11, 1/11, 0)", "equivalent_wavevectors": 4, "frequency_cm-1": 12, "speed_km_per_s": 1.6, "lifetime_ps": 73, "percent_of_heat": 3.0}, {"branch": 1, "at": "q = (1/11, 1/11, 1/5)", "equivalent_wavevectors": 8, "frequency_cm-1": 16, "speed_km_per_s": 1.4, "lifetime_ps": 42, "percent_of_heat": 2.8}], "heat_capacity_weighted_anharmonic_linewidth_percent_of_frequency": 4.3, "cubic_forces_at_classical_thermal_displacements_percent_of_harmonic": 23, "four_phonon_percent_of_heat_carrying_phonons_scattering": 31, "tunnelling_percent_of_conductivity": 14}, "ground_state": {"method": "r²SCAN", "program": "dft", "energy_above_hull_meV_per_atom": 6, "magnetic_order": "none"}, "notes_on_the_results": {"notes": ["The conductivity would be 57% higher without four-phonon scattering, and unchanged in the relaxation-time approximation.", "Our own correction for the longest sound waves, which phono3py's mesh samples poorly, gives 14% of the conductivity.", "Tunnelling isn't calculated again for the mean values without four-phonon scattering, with one isotope of each element and in grains, but is held at 0.11 W/(m K).", "By the fitted force constants, the lowest optical mode at Γ is 32 cm⁻¹, moving the atoms mostly perpendicular to c, with 45% of its kinetic energy on Hg, 35% on Ag and 11% on S; and the lowest mode of the waves that double the cell, at the zone-boundary point q = (0, 0, 1), is 29 cm⁻¹, moving the atoms mostly perpendicular to c, with 77% of its kinetic energy on Hg and 12% on Ag. Under 40 cm⁻¹ the fit can be off by tens of cm⁻¹, and can hide a weak instability.", "At 300 K its phonons are strongly damped. Heat then also shifts their frequencies, which is left out, and can change the value by a third or more.", "A separate calculation of its harmonic spectrum, by frozen waves, found no imaginary mode at its own wavevectors."]}, "run_times": {"this_property": ["Drawing of randomly displaced supercells: 1 s on 4 vCPUs (AMD EPYC).", "r²SCAN single point, 182 runs: from 9 s (24 atoms, 36 k-points) to 43 s (32 atoms, 40 k-points) on 16 vCPUs, summing to 61 min.", "phono3py and FourPhonon, phonon Boltzmann transport with three-phonon scattering and randomly sampled four-phonon processes, after a fit of force constants to given forces (8 atoms, 1,210 three-phonon q-points): 2.5 min on 16 vCPUs (Intel Xeon).", "Together these used 17 vCPU-hours."]}}